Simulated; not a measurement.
{"formula": "ZnSb", "space_group": "Pbca", "property": "sound speeds, the Debye temperature, and rough estimates of the thermal conductivity", "method": {"name": "Christoffel's equation for sound, starting from the crystal as relaxed in vdW-DF-cx", "program": "VASP 6.6.1", "run_in": "vdW-DF-cx", "by_quantity": ["Debye temperature, longitudinal speed of sound, transverse speed of sound: vdW-DF-cx, from the elastic constants"], "in_general": "The elastic constants, from strained cells in the ground state's own method, give the speeds and the Debye temperature. Cahill's model gives the conductivity of a glass, and Slack's formula a rough one for the crystal, with no scattering calculated and the anharmonicity guessed from Poisson's ratio. In our test on 51 measured crystals, with r²SCAN's elastic constants, Slack's was typically off by a factor of 2.6, either way. The ground state's own program gives the stresses. Our own scripts fit the elastic constants to them, and apply the published formulas."}, "values": {"longitudinal_sound_speed_of_a_polycrystal_in_km/s": 3.85, "shear_sound_speed_of_a_polycrystal_in_km/s": 2.17, "Debye_mean_of_the_sound_speeds_in_km/s": 2.41, "highest_sound_speed_in_any_direction_in_km/s": 4.07, "lowest_sound_speed_in_any_direction_in_km/s": 1.71, "acoustic_impedance_of_a_polycrystal_in_MRayl": 25.0, "Debye_temperature_from_the_elastic_constants_in_K": 248, "least_lattice_thermal_conductivity_at_300_K_by_Cahill's_model_in_W/(m_K)": 0.52, "lattice_thermal_conductivity_at_300_K_by_Slack's_formula_in_W/(m_K)": 2.7}, "structure": {"cell": {"a": 6.184, "b": 7.695, "c": 8.063}, "sites": [["Zn", "8c", 0.0424, 0.1064, 0.1274], ["Sb", "8c", 0.1432, 0.5846, 0.89]], "relaxed_in": "vdW-DF-cx", "starting_structure": "a measured one from the Crystallography Open Database"}, "notes_on_the_results": {"notes": ["Sound, from the elastic constants by VASP's vdW-DF-cx: in a polycrystal 3.85 km/s lengthwise and 2.17 in shear, from a bulk modulus of 55.4 GPa, a shear modulus of 30.5 GPa and a density of 6.48 g/cm³. Its acoustic impedance is 25.0 MRayl.", "The three waves' speeds in km/s are 3.80, 2.56 and 2.26 along a; 4.02, 2.26 and 1.71 along b; 3.85, 2.56 and 1.71 along c. Over all directions they range from 1.71 to 4.07.", "Debye temperature: 248 K, from a mean speed of 2.41 km/s, which is over the single crystal's directions and weights the slowest waves most.", "Cahill's model gives 0.52 W/(m K) at 300 K for the conductivity that its lattice would have as a glass, which is roughly the least that it could have.", "Slack's formula gives 2.7 W/(m K) at 300 K, for 16 atoms in the primitive cell and a Grüneisen parameter of 1.59, which is only guessed from Poisson's ratio, 0.27. No scattering of phonons was calculated."]}, "run_times": {"this_calculation": ["The learned potential PET-OMat, finite-difference Hessian to precondition DFT's relaxation, 6 runs (16 atoms): 9 to 11 s each on 4 vCPUs (Intel Xeon), summing to 60 s.", "VASP, vdW-DF-cx relaxation in a fixed cell for the elastic constants, 6 runs (16 atoms, 560 k-points): from 37 min (3 steps) to 72 min (5 steps) on 32 vCPUs, summing to 5.0 h.", "Together these used 161 vCPU-hours."]}}